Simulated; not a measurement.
{"formula": "Gd2Co2Al", "space_group": "Immm", "property": "magnetic moments under pressure", "method": {"name": "r²SCAN, from cells of slightly less and more volume with the shape and atoms relaxed, at 0 K", "program": "dft", "known_error": "In our tests of r²SCAN on three strongly magnetic metals, the net moment's fall with pressure was within 12% of the measured one in two of them, but three times too small in YFe₂, and in 29 crystals whose d ln m/d ln V was 1 or more, another meta-GGA found no magnetic order in half, and typically differed by a factor of two in the rest."}, "notes": ["The remaining notes are on the crystal's structure and ground state.", "r²SCAN puts the magnetic metals Cr, Fe and Co too low in energy beside many of their compounds, so one that has been made can seem unstable, most of all where that element is among its competing phases.", "r²SCAN can give a metal moments that are too large, or that the real one lacks, and can choose the wrong order."], "structure": {"cell": {"a": 4.157, "b": 5.326, "c": 8.674}, "sites": [["Gd", "4i", 0, 0, 0.2958], ["Co", "4g", 0, 0.2845, 0], ["Al", "2b", 0, 0.5, 0.5]], "relaxed_in": "r²SCAN", "starting_structure": "a measured one from the Crystallography Open Database"}, "values": {"log_moment_slope_with_log_volume": 0.53, "hydrostatic_bulk_modulus_GPa": 77.9}, "ground_state": {"method": "r²SCAN", "program": "dft", "energy_above_hull_meV_per_atom": 32, "magnetic_order": "ferrimagnetic"}, "notes_on_the_results": {"notes": ["With 2% less and more volume (steps of 0.02 in ln V), and the shape and atoms relaxed, in the same magnetic order, the pressure changes by +1.62 and −1.49 GPa, which is a bulk modulus of 77.9 GPa. Each 1% of volume changes a by 0.25%, b by 0.23% and c by 0.52%.", "The integral of the spin density's size, which is 3.73 μB per atom, changes by −1.08% when squeezed and by +1.03% when stretched, so d ln m/d ln V is 0.53. The net moment changes by +0.044 and −0.043 μB per formula unit."]}, "run_times": {"this_property": ["r²SCAN relaxation in a fixed cell, 8 runs (5 atoms, 864 k-points, spin-polarised): from 14 s (2 steps) to 25 s (3 steps) on 16 vCPUs (AMD EPYC), summing to 2.6 min."]}}